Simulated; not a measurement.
{"fragment": "CH3CH(CH3)NCHCH3", "formula": "C5H11N", "face": "CoSi₂(111)", "about": "Part of a network of reactions for the thermal atomic layer deposition of CoSi2 on itself. The slab was cut from the crystal at rev-vdW-DF2's lattice (a = 5.349 Å), and is 10.7 Å thick, with its lowest 50% of atoms held and Si outermost. In rev-vdW-DF2 it had the lowest surface energy of 18 endings of 9 low-index faces that aren't polar, each in its smallest cell, at chemical potentials midway between those of the film's equilibria with its two neighbouring solids. In rev-vdW-DF2's tests of this slab with Cl, CO and an adatom, a finer k-mesh than the energies' moved an energy of adsorption by up to 0.02 eV (1.6%), a wider cell (where the site was the same) by 0.01 eV (1.2%), and more held layers by 0.09 eV (7.5%), where the percentages are of those energies' mean size.", "method": "Plane-wave PAW DFT. rev-vdW-DF2 made the structures and vibrations, from starts that learned potentials proposed, and r²SCAN+rVV10, optB88-vdW and RPBE are single points on those structures. optB88-vdW is close kin to rev-vdW-DF2, so their agreement shows little, and RPBE has no dispersion, so it binds large fragments too weakly. A star marks what is adsorbed. Each fragment is alone in its cell on a clean face, where a film that grows is crowded and rough. Energies are electronic, with no zero-point energy unless they say so. The slab is Co36Si72, with its lowest 54 atoms held, in a cell of 1.12 nm² by 27.5 Å, with a dipole correction. Its k-mesh is 2×2 shifted for structures and 3×3 shifted for energies, which are extrapolated from a Gaussian smearing of 0.2 eV. Each energy had a search for lower electronic states. rev-vdW-DF2's also tested for a magnet, and the other methods have spin only where it found one. Free molecules and solids were relaxed in rev-vdW-DF2 too, in cells and meshes of their own, and each method has one cutoff for them and the slab. Atoms count as bonded within 1.22 times the sum of their covalent radii plus 0.1 Å, and hollows of different stacking aren't told apart. Wavenumbers are with the slab held still, so by the reduced mass the stretch of a bond to one of its atoms is too low, by up to about half where that atom is much the lighter.", "search": "The learned potential PET-MAD relaxed 112 starts, which were made by docking it at random sites. It then tried 96 changes to the lowest. Another learned potential relaxed 144 more starts. DFT relaxed 5 of the proposed structures.", "known_errors": ["Against 9 binding energies of H, O and small molecules on Ru, Rh and Ir, derived from measurements, the mean absolute error was 0.33 eV (29% of the mean size) in rev-vdW-DF2, 0.49 (43%) in r²SCAN+rVV10, 0.33 (29%) in optB88-vdW and 0.29 (25%) in RPBE. In rev-vdW-DF2, all of them were too strong. RPBE's error is mostly that of NH₃ and two alkanes, which it binds too weakly or not at all. In rev-vdW-DF2, 7 differences between them of over 0.2 eV (0.61 on average) were 25% off, and 100% had the right sign. So rev-vdW-DF2 missed our pass mark (0.2 eV and 25%, with differences under 50% off and 85% right in sign). Trends between faces are barely tested. No measured case had a halogen, a precursor or a large ligand, or was on Mo or a compound.", "A random 75 early fragments were searched again, about three times as hard and from another seed. In rev-vdW-DF2 that found a state over 0.1 eV lower (3% of a mean formation energy) in 6 of them, by at most 0.8 eV. The larger ones among them had had about 50 to 65 starts on PET-MAD, where later ones have 112."], "first_starts_that_became_something_else_on_PET-MAD": {"CH3CH(CH3)NCCH3* + H*": 2}, "adsorption_energy_eV": {"reaction": "CH3CH(CH3)NCHCH3(g) → CH3CH(CH3)NCHCH3*", "rev-vdW-DF2": -1.26, "r²SCAN+rVV10": -1.5, "optB88-vdW": -1.28, "RPBE": 0.18, "range": "1.68 eV, 159% of their mean size (0.24 eV without RPBE)", "signs": "differ, but only by RPBE's"}, "formation_energy_eV": {"reaction": "5 CH4(g) + NH3(g) → CH3CH(CH3)NCHCH3* + 6 H2(g)", "rev-vdW-DF2": 3.26, "r²SCAN+rVV10": 3.62, "optB88-vdW": 3.2, "RPBE": 5.41, "range": "2.21 eV, 57% of their mean size (0.42 eV without RPBE)", "signs": "agree"}, "desorption": {"about": "Whole, by detailed balance with an ideal gas, assuming that every collision sticks with no barrier, on 15 sites a nm². It may react sooner. The adsorbate's atoms vibrate harmonically on a rigid slab, with imaginary modes and those under 50 cm⁻¹ raised to that, which understates the entropy of what is loosely bound.", "°C": [200, 300, 400], "rev-vdW-DF2_zero_point_change_on_adsorbing_eV": 0.06, "free_energy_of_adsorption_at_10_Pa_eV": {"rev-vdW-DF2": [0.26, 0.56, 0.86], "r²SCAN+rVV10": [0.01, 0.32, 0.62], "optB88-vdW": [0.24, 0.54, 0.84]}, "log10_rate_constant_per_s": {"rev-vdW-DF2": [6.7, 8.8, 10.3], "r²SCAN+rVV10": [4.1, 6.7, 8.5], "optB88-vdW": [6.5, 8.7, 10.2], "range": [2.6, 2.1, 1.8]}, "unbound_at_this_structure_or_too_weakly_bound_for_a_rate_in": ["RPBE"]}, "in_rev-vdW-DF2": {"bonded": "C to 1 Si; N to 1 Co and 1 Si", "bonds_to_the_slab_Å": {"C5–Si(s)": [1.98], "N7–Si(s)": [1.86], "N7–Co(s)": [2.06]}, "own_bonds_Å": {"C1–C5": 1.52, "C5–N7": 1.5, "N7–C8": 1.51, "C8–C10": 1.52, "C8–C14": 1.53}, "bader_charge_e": -1.15, "bader_charges_e": {"C1": 0.02, "C5": -0.26, "N7": -1.27, "C8": 0.29, "C10": 0.01, "C14": 0.02}, "work_function_eV": {"clean": 5.15, "with_it": 4.29}, "d_band_centre_of_the_bonded_atoms_when_clean_eV": -1.26, "largest_move_of_a_slab_atom_Å": 0.17, "wavenumbers_cm-1": "84 97 105 129 189 192 215 235 260 287 298 406 412 486 542 635 777 844 883 910 926 936 1007 1052 1095 1106 1142 1166 1289 1296 1333 1344 1350 1369 1413 1421 1425 1436 1443 1447 2904 2922 2928 2940 2950 2987 2990 2999 3002 3010 3025", "poses_and_their_eV_above_it_on_the_structures_mesh": [["C to 1 Si; N to 1 Co and 1 Si", 0.0], ["N to 1 Si", 0.0], ["C to 1 Co and 1 Si; N to 1 Co and 1 Si", 0.12], ["C to 1 Co; N to 1 Si", 0.34]], "structure_Å": "C1 0.00 0.00 2.67; H2 -0.18 1.08 2.82; H3 -0.04 -0.49 3.66; H4 1.02 -0.12 2.28; C5 -1.04 -0.57 1.72; H6 -2.03 -0.55 2.21; N7 -0.83 -2.00 1.31; C8 -1.25 -3.05 2.32; H9 -1.51 -3.93 1.71; C10 -2.49 -2.67 3.13; H11 -3.32 -2.32 2.50; H12 -2.84 -3.57 3.66; H13 -2.27 -1.90 3.89; C14 -0.09 -3.44 3.24; H15 -0.40 -4.29 3.86; H16 0.79 -3.75 2.65; H17 0.20 -2.62 3.90; Si(s) -1.41 0.49 0.09; Co(s) -1.59 -1.80 -0.60; Si(s) 0.44 -2.69 0.13"}, "run_times": ["a search for a fragment's poses with the learned potential PET-MAD (125 atoms): 953 s on 16 vCPUs (AMD EPYC).", "relaxations with a learned potential, and not DFT (125 atoms): 21 s on one shared H100.", "rev-vdW-DF2 relaxation of a slab, 6 runs (108 to 125 atoms): 32 to 646 s each on 16 vCPUs (AMD EPYC, Intel Xeon).", "rev-vdW-DF2 single point on a slab, with a search for lower electronic states, 4 runs (108 to 125 atoms): 19 to 291 s each on 16 vCPUs (AMD EPYC).", "r²SCAN+rVV10 single point on a slab, with a search for lower electronic states, 2 runs (108 to 125 atoms): 115 to 169 s each on 16 vCPUs (AMD EPYC).", "optB88-vdW single point on a slab, with a search for lower electronic states, 2 runs (108 to 125 atoms): 45 to 68 s each on 16 vCPUs (AMD EPYC).", "RPBE single point on a slab, with a search for lower electronic states, 2 runs (108 to 125 atoms): 34 to 101 s each on 16 vCPUs (AMD EPYC, Intel Xeon).", "rev-vdW-DF2 force constants of an adsorbate by finite differences in the DFT code, 3 runs (125 atoms): 743 to 1,135 s each on 16 vCPUs (Intel Xeon)."]}